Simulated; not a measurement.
{"formula": "Ti6CO2N3", "space_group": "C2/m", "property": "Bader charges", "method": {"name": "r²SCAN, with Bader's analysis of the density", "program": "our DFT code", "known_error": "In our tests on over 100 crystals, our DFT code's and VASP's mean charges of an element differed by 0.01 e in the median, and by about 0.3 e at most, in perchlorates, where our DFT code's match a calculation with all the electrons."}, "notes": ["Sites are numbered by element in the order of the structure's list, and are given only where an element's atoms differ by 0.05 e or more.", "A Bader charge is not an oxidation state: in a salt it's usually smaller, and in an alloy it also counts how the atoms share the space.", "Our own script averages the atoms' charges, and gives any maximum of the density on a bond between two like atoms of a non-metal or metalloid to those atoms.", "Electrons between the atoms, as in an electride, count as an atom's unless the density has a maximum there."], "structure": {"cell": {"a": 5.226, "b": 9.082, "c": 5.205, "beta": 109.43}, "sites": [["Ti", "4i", 0.232, 0, 0.739], ["Ti", "8j", 0.2464, 0.1579, 0.2661], ["C", "2a", 0, 0, 0], ["O", "4g", 0, 0.3321, 0], ["N", "2d", 0, 0.5, 0.5], ["N", "4h", 0, 0.1701, 0.5]], "relaxed_in": "r²SCAN", "starting_structure": "a calculated one from the Alexandria database"}, "values": {"mean_charges_e": {"Ti": 1.76, "C": -2.04, "O": -1.46, "N": -1.87}, "charges_of_unlike_sites_e": {"Ti1": 1.72, "Ti2": 1.78}, "mean_basin_volumes_Å3": {"Ti": 8.0, "C": 12.5, "O": 11.1, "N": 11.2}}, "ground_state": {"method": "r²SCAN", "program": "our DFT code", "energy_above_hull_meV_per_atom": 14, "magnetic_order": "none"}, "run_times": {"this_property": ["Our DFT code, r²SCAN single point with Bader charges (12 atoms, 900 k-points): 17 s on 16 vCPUs (AMD EPYC)."]}}